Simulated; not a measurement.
{"formula": "Sn2Sb", "space_group": "I4/mmm", "property": "optical response and colour of a metal", "method": {"name": "r²SCAN+rVV10", "program": "dft", "known_error": "In our tests on 21 metals, its reflectance near 633 nm missed the measured one by 4 percentage points in the median, but by 19 to 28 in copper, TiN and AuAl₂, and in an earlier test by 38 in VN."}, "notes": ["The spectrum is that of independent particles, without local fields or spin–orbit coupling. The free electrons' damping isn't calculated, but taken as 0.1 eV. The transitions between bands are smeared by 0.1 eV, and their lifetimes, which would smooth peaks and dips, are left out.", "A reflectance is a flat surface's at normal incidence, and the colour is that of its mirror reflection in daylight. They and ε are means over polarisations. The film is free-standing and has that mean ε, and the sunlight is AM1.5G. The sphere is far smaller than the wavelength, and a value for a range is a mean over photon energy. The dip is the lowest clear local minimum from 390 to 750 nm, and its place is only rough.", "The lowest plasmon is taken as the first energy at which ε₁ rises through zero with an ε₂ under 2, or under 5 if that zero is sharp. The strongest peak of energy loss can lie far higher. Over 8 eV ε₁ often grazes zero, so the plasmon can be many eV wide, and another zero could have counted. Its energy hasn't been tested against measurement."], "values": {"unscreened_plasma_energy_of_free_electrons_eV": 8.58, "least_unscreened_plasma_energy_over_polarisations_eV": 7.27, "polarisation_of_plasmon_and_onset": "across c", "lowest_plasmon_eV": 14.16, "interband_onset_eV": null, "reflectance_percent": {"450 nm": 85, "550 nm": 82, "633 nm": 79, "650 nm": 78}, "permittivity_at_633_nm": {"ε1": -33, "ε2": 43}, "dip_in_reflectance": {"wavelength_nm": 720, "reflectance_percent": 76}, "interband_ε2": {"0.5 eV": 52, "0.75 eV": 69, "1 eV": 90, "1.25 eV": 56, "1.5 eV": 38, "2 eV": 41, "3 eV": 9.4, "5 eV": 2.4}, "plasmonic_quality_−ε1/ε2_at_633_nm": 0.75, "colour_CIELAB": {"L*": 92, "a*": -1, "b*": -2, "C*": 2}, "sunlight_absorbed_by_an_opaque_piece_percent": 17, "daylight_through_a_10_nm_film_percent": 8, "width_of_hyperbolic_range_eV": 0.0, "absorption_of_a_small_sphere_in_water_um2_per_um3": {"400 to 700 nm": 4.7, "700 to 1350 nm": 1.8}, "mean_interband_ε2_from_800_to_2500_nm": 64}, "structure": {"cell": {"a": 3.815, "c": 11.161}, "sites": [["Sn", "4e", 0, 0, 0.3471], ["Sb", "2a", 0, 0, 0]], "relaxed_in": "r²SCAN+rVV10", "starting_structure": "a calculated one from the Alexandria database"}, "ground_state": {"method": "r²SCAN+rVV10", "program": "dft", "energy_above_hull_meV_per_atom": 193, "magnetic_order": "none"}, "notes_on_the_results": {"notes": ["The free electrons' plasma energy is 8.58 eV (9.2 across c and 7.3 along c). The plasmon is given for light polarised across c, where the crystal conducts best. With the transitions between bands, the lowest plasmon lies at 14.16 eV, where that polarisation's ε₁ rises through zero and ε₂, with the free electrons' part, is 0.18.", "Up to 8 eV, the mean ε₂ of the transitions between bands has a local peak of 90 at 1.0 eV. For light polarised across c, the ε₂ of the transitions between bands is already over 1 at 0.3 eV, the lowest energy that is looked at, so no onset is given. A clear window, in which it stays under 1 just above the plasmon, is looked for only where the plasmon lies under 5 eV.", "The absorption of a small sphere of it in water has no strong, clear peak between 0.5 and 5 eV, but rises to 75 μm² per μm³ by 5 eV. The sphere's plasmon needs ε₁ near −3.5 and a small ε₂.", "From 0.80 eV to 0.97 eV, ε₁ is negative for one polarisation and positive for another. But to count as hyperbolic it has to be larger in size than ε₂ in both, and no such range is 0.05 eV wide. Within that stretch it comes nearest at 0.92 eV, where ε is −79 + 84i across c and 3.6 + 115i along c."]}, "run_times": {"this_property": ["r²SCAN+rVV10 single point with independent-particle optics (3 atoms, 800 k-points, 400-point k-mesh for the optics, 47 bands, k·p interpolation between the k-points): 54 s on 4 vCPUs (Intel Xeon)."]}}